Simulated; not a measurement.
{"formula": "HfZrCoNi", "space_group": "Amm2", "property": "magnetic moments under pressure", "method": {"name": "r²SCAN, from cells of slightly less and more volume with the shape and atoms relaxed, at 0 K", "program": "dft", "known_error": "In our tests of r²SCAN on three strongly magnetic metals, the net moment's fall with pressure was within 12% of the measured one in two of them, but three times too small in YFe₂, and in 29 crystals whose d ln m/d ln V was 1 or more, another meta-GGA found no magnetic order in half, and typically differed by a factor of two in the rest."}, "notes": ["The values leave out spin–orbit coupling.", "The remaining notes are on the crystal's structure and ground state.", "r²SCAN puts the magnetic metals Cr, Fe and Co too low in energy beside many of their compounds, so one that has been made can seem unstable, most of all where that element is among its competing phases.", "r²SCAN can give a metal moments that are too large, or that the real one lacks, and can choose the wrong order."], "structure": {"cell": {"a": 4.116, "b": 3.203, "c": 9.774}, "sites": [["Hf", "2a", 0, 0, 0], ["Zr", "2b", 0.5, 0, 0.2794], ["Co", "2a", 0, 0, 0.7248], ["Ni", "2b", 0.5, 0, 0.5552]], "relaxed_in": "r²SCAN", "starting_structure": "a calculated one from the Alexandria database"}, "values": {"log_moment_slope_with_log_volume": 4.05, "hydrostatic_bulk_modulus_GPa": 146}, "ground_state": {"method": "r²SCAN", "program": "dft", "energy_above_hull_meV_per_atom": 70, "magnetic_order": "antiferromagnetic"}, "notes_on_the_results": {"notes": ["With 2% less and more volume (steps of 0.02 in ln V), and the shape and atoms relaxed, in the same magnetic order, the pressure changes by +3.05 and −2.80 GPa, which is a bulk modulus of 146 GPa. Each 1% of volume changes a by 0.32%, b by 0.43% and c by 0.24%.", "The integral of the spin density's size, which is 0.33 μB per atom, changes by −8.12% when squeezed and by +8.09% when stretched, so d ln m/d ln V is 4.05."]}, "run_times": {"this_property": ["r²SCAN relaxation in a fixed cell, 8 runs (16 atoms, 375 k-points, spin-polarised): from 81 s (1 step) to 3.2 min (4 steps) on 16 vCPUs (AMD EPYC), summing to 20 min."]}}